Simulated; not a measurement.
{"fragment": "MoF6", "formula": "MoF6", "face": "tetragonal MoSi₂(110)", "about": "Part of a network of reactions for the thermal atomic layer deposition of MoSi2 on itself. The slab was cut from the crystal at rev-vdW-DF2's lattice (a = 3.215, c = 7.867 Å), and is 6.8 Å thick, with its lowest 50% of atoms held and Mo and Si outermost. In rev-vdW-DF2 its surface energy is 8% above that of the lowest face that was tried, (112), at chemical potentials midway between those of the film's equilibria with its two neighbouring solids. In rev-vdW-DF2's tests of this slab with Cl, CO and an adatom, a finer k-mesh than the energies' moved an energy of adsorption by up to 0.005 eV (0.2%), a wider cell (where the site was the same) by 0.007 eV (0.3%), and more held layers by 0.04 eV (2.1%), where the percentages are of those energies' mean size. The film is taken to be this form of the crystal, though it may grow in another, or be amorphous.", "method": "Plane-wave PAW DFT. rev-vdW-DF2 made the structures and vibrations, from starts that learned potentials proposed, and r²SCAN+rVV10, optB88-vdW and RPBE are single points on those structures. optB88-vdW is close kin to rev-vdW-DF2, so their agreement shows little, and RPBE has no dispersion, so it binds large fragments too weakly. A star marks what is adsorbed. Each fragment is alone in its cell on a clean face, where a film that grows is crowded and rough. Energies are electronic, with no zero-point energy unless they say so. The slab is Mo28Si56, with its lowest 42 atoms held, in a cell of 1.25 nm² by 25 Å, with a dipole correction. Its k-mesh is 2×2 shifted for structures and 3×3 for energies, which are extrapolated from a Gaussian smearing of 0.2 eV. Each energy had a search for lower electronic states. rev-vdW-DF2's also tested for a magnet, and the other methods have spin only where it found one. Free molecules and solids were relaxed in rev-vdW-DF2 too, in cells and meshes of their own, and each method has one cutoff for them and the slab. Atoms count as bonded within 1.22 times the sum of their covalent radii plus 0.1 Å, and hollows of different stacking aren't told apart. Wavenumbers are with the slab held still, so by the reduced mass the stretch of a bond to one of its atoms is too low, by up to about half where that atom is much the lighter.", "search": "The learned potential PET-MAD relaxed 112 starts, which were made by bringing the free molecule down onto the face, so a form that lies behind a barrier isn't among them. It then tried 96 changes to the lowest. Another learned potential relaxed 144 more starts. DFT relaxed 5 of the proposed structures. Its metal stayed off the slab. ", "known_errors": ["Against 9 binding energies of H, O and small molecules on Ru, Rh and Ir, derived from measurements, the mean absolute error was 0.33 eV (29% of the mean size) in rev-vdW-DF2, 0.49 (43%) in r²SCAN+rVV10, 0.33 (29%) in optB88-vdW and 0.29 (25%) in RPBE. In rev-vdW-DF2, all of them were too strong. RPBE's error is mostly that of NH₃ and two alkanes, which it binds too weakly or not at all. In rev-vdW-DF2, 7 differences between them of over 0.2 eV (0.61 on average) were 25% off, and 100% had the right sign. So rev-vdW-DF2 missed our pass mark (0.2 eV and 25%, with differences under 50% off and 85% right in sign). Trends between faces are barely tested. No measured case had a halogen, a precursor or a large ligand, or was on Mo or a compound.", "In all 26 whole reactions that were checked against tabulated enthalpies (of metal halides, carbonyls and RuO₄), all four methods put the way from the gaseous precursor to the film too far uphill, by a mean 1.6 to 1.9 eV a molecule (47% to 57% of the mean size). Their spread doesn't show this error, and how it's shared among the steps is unknown.", "A random 75 early fragments were searched again, about three times as hard and from another seed. In rev-vdW-DF2 that found a state over 0.1 eV lower (3% of a mean formation energy) in 6 of them, by at most 0.8 eV. The larger ones among them had had about 50 to 65 starts on PET-MAD, where later ones have 112."], "adsorption_energy_eV": {"reaction": "MoF6(g) → MoF6*", "rev-vdW-DF2": -1.93, "r²SCAN+rVV10": -2.55, "optB88-vdW": -2.2, "RPBE": -1.13, "range": "1.42 eV, 73% of their mean size (0.62 eV without RPBE)", "signs": "agree"}, "formation_energy_eV": {"reaction": "Mo(solid) + 6 HF(g) → MoF6* + 3 H2(g)", "rev-vdW-DF2": -3.37, "r²SCAN+rVV10": -4.09, "optB88-vdW": -4.08, "RPBE": -2.27, "range": "1.82 eV, 53% of their mean size (0.72 eV without RPBE)", "signs": "agree"}, "desorption": {"about": "Whole, by detailed balance with an ideal gas, assuming that every collision sticks with no barrier, on 15 sites a nm². It may react sooner. The adsorbate's atoms vibrate harmonically on a rigid slab, with imaginary modes and those under 50 cm⁻¹ raised to that, which understates the entropy of what is loosely bound.", "°C": [200, 300, 400], "rev-vdW-DF2_zero_point_change_on_adsorbing_eV": -0.04, "free_energy_of_adsorption_at_10_Pa_eV": {"rev-vdW-DF2": [-0.79, -0.56, -0.34], "r²SCAN+rVV10": [-1.41, -1.18, -0.95], "optB88-vdW": [-1.06, -0.83, -0.6], "RPBE": [0.01, 0.24, 0.46]}, "log10_rate_constant_per_s": {"rev-vdW-DF2": [-4.7, -1.2, 1.2], "r²SCAN+rVV10": [-11.3, -6.7, -3.5], "optB88-vdW": [-7.5, -3.6, -0.9], "RPBE": [3.9, 5.8, 7.1], "range": [15.2, 12.5, 10.6], "range_without_RPBE": [6.6, 5.5, 4.7]}}, "in_rev-vdW-DF2": {"bonded": "F to 1 Mo; F to 1 Si (×2)", "bonds_to_the_slab_Å": {"F2–Mo(s)": [2.18], "F5–Si(s)": [1.84], "F6–Si(s)": [1.84]}, "own_bonds_Å": {"Mo1–F2": 1.99, "Mo1–F3": 1.85, "Mo1–F4": 1.87, "Mo1–F5": 2.15, "Mo1–F6": 2.15, "Mo1–F7": 1.87}, "bader_charge_e": -1.57, "bader_charges_e": {"Mo1": 2.5, "F2": -0.68, "F3": -0.57, "F4": -0.58, "F5": -0.83, "F6": -0.83, "F7": -0.58}, "work_function_eV": {"clean": 4.45, "with_it": 5.52}, "d_band_centre_of_the_bonded_atoms_when_clean_eV": -0.11, "moment_of_the_cell_μB": 1.67, "largest_move_of_a_slab_atom_Å": 0.21, "wavenumbers_cm-1": "44 50 69 90 99 105 140 170 173 204 222 224 270 281 307 328 335 451 607 651 671", "poses_and_their_eV_above_it_on_the_structures_mesh": [["F to 1 Mo; F to 1 Si (×2)", 0.0], ["F to 1 Mo; F to 1 Si", 0.02], ["F to 1 Mo (×2)", 0.02], ["F to 1 Mo; F to 1 Si (×2)", 0.04]], "structure_Å": "Mo1 0.00 0.00 3.45; F2 -0.28 -1.47 2.13; F3 0.34 1.75 3.96; F4 -1.46 -0.50 4.51; F5 1.57 0.38 2.04; F6 -1.31 0.94 2.03; F7 1.17 -1.00 4.51; Mo(s) -0.30 -1.56 -0.04; Si(s) 1.41 0.49 0.20; Si(s) -1.12 0.98 0.20"}, "run_times": ["a search for a fragment's poses with the learned potential PET-MAD (91 atoms): 548 s on 16 vCPUs (AMD EPYC).", "relaxations with a learned potential, and not DFT (91 atoms): 17 s on one shared H100.", "rev-vdW-DF2 relaxation of a slab, 6 runs (84 to 91 atoms): 23 to 467 s each on 16 vCPUs (AMD EPYC, Intel Xeon).", "rev-vdW-DF2 single point on a slab, with a search for lower electronic states, 4 runs (84 to 91 atoms): 23 to 450 s each on 16 vCPUs (AMD EPYC, Intel Xeon).", "r²SCAN+rVV10 single point on a slab, with a search for lower electronic states, 2 runs (84 to 91 atoms): 89 to 1,401 s each on 16 vCPUs (AMD EPYC, Intel Xeon).", "optB88-vdW single point on a slab, with a search for lower electronic states, 2 runs (84 to 91 atoms): 34 to 413 s each on 16 vCPUs (AMD EPYC).", "RPBE single point on a slab, with a search for lower electronic states, 2 runs (84 to 91 atoms): 37 to 626 s each on 16 vCPUs (AMD EPYC, Intel Xeon).", "rev-vdW-DF2 force constants of an adsorbate by finite differences in the DFT code, 2 runs (91 atoms): 459 to 955 s each on 16 vCPUs (Intel Xeon)."]}